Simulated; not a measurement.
{"formula": "Hf2Zr2C3", "space_group": "C2/m", "property": "electric field gradients and quadrupole couplings", "method": {"name": "r²SCAN", "program": "dft", "known_error": "In our tests on 74 crystals, 83 quadrupole couplings of various elements lay typically 10% from the measured ones, and within 25% four times in five, though small ones can be far off."}, "notes": ["The gradients are for atoms at rest. Vzz is the tensor's principal value of largest size. A coupling is the size of eQVzz/h, for the isotope's tabulated quadrupole moment Q (Stone, IAEA, INDC(NDS)-0833, 2021). A site's number counts its element's sites in the structure's order.", "Spin–orbit coupling is left out, which can move the gradients at and beside Hf. In our tests it moved some heavy elements' by next to nothing, and Bi's in Bi₂Se₃ by over half."], "caution": "Some of these results are doubtful; see the notes after them.", "structure": {"cell": {"a": 10.983, "b": 3.335, "c": 5.704, "beta": 100.93}, "sites": [["Hf", "4i", 0.1347, 0, 0.3637], ["Zr", "4i", 0.3759, 0, 0.118], ["C", "2a", 0, 0, 0], ["C", "4i", 0.2521, 0, 0.7438]], "relaxed_in": "r²SCAN", "starting_structure": "a calculated one from the Alexandria database"}, "values": {"sites": {"Hf": {"Vzz_1e21_V_per_m2": -22.5, "asymmetry": 0.37, "Vzz_axis": "towards a neighbouring C", "isotope": "177Hf", "quadrupole_coupling_size_MHz": 1830, "highest_NQR_line_MHz": 387}, "Zr": {"Vzz_1e21_V_per_m2": 7.77, "asymmetry": 0.08, "isotope": "91Zr", "quadrupole_coupling_size_MHz": 33.0, "highest_NQR_line_MHz": 9.9}, "C1": {"Vzz_1e21_V_per_m2": 0.57, "asymmetry": 0.09}, "C2": {"Vzz_1e21_V_per_m2": 0.5, "asymmetry": 0.04}}}, "ground_state": {"method": "r²SCAN", "program": "dft", "energy_above_hull_meV_per_atom": 18, "magnetic_order": "none"}, "notes_on_the_results": {"notes": ["At Zr, C1 and C2, a coarser mesh of k-points may change the gradient by up to a quarter, or by 0.04 × 10²¹ V/m² where it is small."]}, "run_times": {"this_property": ["r²SCAN single point with electric field gradients, 2 runs (7 atoms): 14 s (1,920 k-points) and 20 s (3,960 k-points) on 16 vCPUs (AMD EPYC)."]}}